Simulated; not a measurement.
{"material": "P-3m1 TiSe₂(0001) on R-3c Ni₃C(10-14)", "family": "joints between two conductors", "design": {"substrate": "Ni3C", "film": "TiSe2", "fit": 1}, "method": "One abrupt interface between two stoichiometric slabs in vacuum, at 0 K, with the film strained to the substrate. Indices are on the axes of each space group's standard setting. Each crystal was relaxed beforehand in r²SCAN+rVV10 in VASP. The learned potential PET-MAD ranked its faces and endings, and with D3 chose the arrangement, and but for magnetic metals and some other magnets set the film's thinning and inner displacements and each slab's far face, which DFT holds as they are. r²SCAN+rVV10 in our DFT code (PAW, 480 eV, dipole correction) relaxed up to 6 Å on each side of the interface, and the same atoms of each slab alone, for up to three pairs of endings. The values are those of the pair with the highest work of separation less the cost of its two cuts, which is the potential's less what the bare slabs gain in DFT.", "check_against_measurements": {"summary": "The works were compared with published values for 30 pairs. The 6 pairs of solid elements, whose values rest on estimated surface energies, were 0.27 J/m² off (root mean square), but the 24 of a metal on a carbide, nitride or boride, mostly measured as liquid drops and then raised by 28% (the median by which the solid metals' calculated surface energies exceed their liquids' measured surface tensions), were 1.3 J/m² too high on average, and their differences hardly beat predicting none (1.15 against 1.26 J/m²). The work functions of 41 faces, nearly all of elements, were 0.31 eV off, and 0.11 eV too low on average. Works between other compounds, and the distance, are unchecked. About a fifth of the library was added after this comparison: most of its magnets, ordered alloys and semimetals, every crystal of over 24 atoms, and those with Pr, Nd or a noble gas.", "properties": {"work of separation": {"bar": "missed, with an error in a change of 1.18 J/m², against a bar of 0.45 and 1.44 for predicting no change", "least_change_taken_as_resolved": "1.45 J/m²"}, "contact potential": {"bar": "missed, with an error in a change of 0.41 eV, against a bar of 0.30 and 0.82 for predicting no change", "least_change_taken_as_resolved": "0.45 eV"}}}, "warnings": ["Nothing tests how far the two crystals would react in time, or whether this interface could be grown. Other faces, endings or oxygen contents can give very different values."], "caution": "Some of these results are doubtful; see the notes after them.", "substrate": {"formula": "Ni3C", "space_group": "R-3c", "lattice_lengths_A": [4.548, 4.548, 12.779], "face": "(10-14)", "cells_in_the_ending": 1, "outer_planes_before_relaxing": "Ni₂, Ni₂ at 0.9 Å, Ni₂C₂ at 1.7 Å, Ni₂ at 2.5 Å", "on_the_relaxed_bare_face": "each element's outermost atom lies at a depth of 0.0 Å for Ni and 1.4 Å for C", "bare_work_function_eV": 4.35}, "film": {"formula": "TiSe2", "space_group": "P-3m1", "lattice_lengths_A": [3.546, 3.546, 6.074], "face": "(0001)", "cells_in_the_ending": 1, "outer_planes_before_relaxing": "Se, Ti at 1.5 Å", "on_the_relaxed_bare_face": "each element's outermost atom lies at a depth of 0.0 Å for Se and 1.6 Å for Ti", "note": "The lattice lengths are the unstrained crystal's, and the bare levels the strained film's.", "bare_work_function_eV": 5.39}, "fit": "12 cells of TiSe₂(0001) on 4 of Ni₃C(10-14), with [11-20] along [20-2-1], in 123.0 Å² and 232 atoms; the film is strained by −1.3% and −4.7% in the plane and +2.2% along its normal", "values": {"work_of_separation_J_per_m2": 1.77, "shortest_distance_across_A": 2.19, "contact_potential_eV": 1.04}, "standard_errors": {}, "definitions": {"work_of_separation_J_per_m2": "The energy to part the interface into two relaxed slabs, with the film still strained.", "shortest_distance_across_A": "The shortest distance between an atom of the substrate and one of the film.", "contact_potential_eV": "The film's work function less the substrate's, on the bare faces that join."}, "search": ["the learned potential PET-MAD, with D3's dispersion, relaxed 30 placings of 3 pairs of endings, and has a work of separation of 2.03 J/m² for this one", "Ni₃C ends, before relaxing and in one cell of its face, in Ni₂, Ni₂ at 0.9 Å, Ni₂C₂ at 1.7 Å, Ni₂ at 2.5 Å", "TiSe₂ ends, before relaxing and in one cell of its face, in Se, Ti at 1.5 Å"], "other_endings": ["in the same DFT with Ni₃C ending in Ni₂, Ni₂C₂ at 0.8 Å, Ni₂ at 1.6 Å, Ni₂ at 2.5 Å, which ranks 0.33 J/m² behind: contact potential +0.60 eV and work of separation 1.24 J/m², with a bare work function of 4.79 eV for Ni₃C and Se–Ni nearest across (its joined cell's furthest atom, of Ni, moved 0.37 Å)", "in the same DFT with Ni₃C ending in Ni₂C₂, Ni₂ at 0.8 Å, Ni₂ at 1.7 Å, Ni₂C₂ at 2.5 Å, which ranks 1.02 J/m² behind: contact potential −0.07 eV and work of separation 0.76 J/m², with a bare work function of 5.46 eV for Ni₃C and Se–Ni nearest across (its joined cell's furthest atom, of C, moved 1.08 Å)"], "bonding": "shortest distance across 2.19 Å (Se–Ni, the film's atom first); contacts within 1.17 times their covalent radii and 0.7 Å of both atoms' shortest: Se–Ni 20.3 per nm² at 2.19–2.80 Å, Ti–Ni 0.8 per nm² at 3.01 Å", "structure": {"cell_A": [[0.0, 6.762, 0.0], [-18.192, 0.0, 0.0], [0.0, 0.0, 35.84]], "symbols": "Ni Ni C C Ni Ni Ni Ni Ni Ni C C Ni Ni Ni Ni Ni Ni C C Ni Ni Ni Ni Ni Ni C C Ni Ni Ni Ni Ni Ni C C Ni Ni Ni Ni Ni Ni C C Ni Ni Ni Ni Ni Ni C C Ni Ni Ni Ni Ni Ni C C Ni Ni Ni Ni Ni Ni C C Ni Ni Ni Ni Ni Ni C C Ni Ni Ni Ni Ni Ni C C Ni Ni Ni Ni Ni Ni C C Ni Ni Ni Ni Ni Ni C C Ni Ni Ni Ni Ni Ni C C Ni Ni Ni Ni Ni Ni C C Ni Ni Ni Ni Ni Ni C C Ni Ni Ni Ni Ni Ni C C Ni Ni Ni Ni Ni Ni C C Ni Ni Ni Ni Ni Ni C C Ni Ni Ni Ni Ni Ni C C Ni Ni Ni Ni Se Ti Se Se Ti Se Se Ti Se Se Ti Se Se Ti Se Se Ti Se Se Ti Se Se Ti Se Se Ti Se Se Ti Se Se Ti Se Se Ti Se Se Ti Se Se Ti Se Se Ti Se Se Ti Se Se Ti Se Se Ti Se Se Ti Se Se Ti Se Se Ti Se Se Ti Se Se Ti Se Se Ti Se", "substrate_atoms": 160, "positions_from_the_learned_potential_A": [[-10.71, 3.35, 6.91], [-12.04, 6.74, 6.92], [-11.32, 1.64, 6.78], [-11.42, 5.02, 6.78], [-12.92, 4.32, 7.56], [-9.82, 0.94, 7.56], [-12.14, 2.0, 8.39], [-10.6, 5.39, 8.38], [-12.86, 6.37, 9.27], [-9.88, 2.99, 9.26], [-9.1, 4.68, 9.23], [-9.1, 1.3, 9.23], [-10.63, 0.6, 10.04], [-12.11, 3.98, 10.04], [-9.84, 5.05, 10.91], [-12.9, 1.67, 10.91], [-10.58, 2.66, 11.71], [-12.16, 6.04, 11.71], [-11.37, 0.97, 11.71], [-11.37, 4.35, 11.71], [-12.9, 3.65, 12.51], [-9.84, 0.27, 12.51], [-12.12, 1.34, 13.38], [-10.62, 4.73, 13.35], [-12.86, 5.72, 14.17], [-9.87, 2.33, 14.15], [-9.08, 4.02, 14.15], [-9.09, 0.63, 14.18], [-10.65, 0.0, 14.99], [-12.11, 3.36, 14.99], [-9.91, 4.5, 15.71], [-12.95, 1.02, 15.85], [-10.55, 2.05, 16.57], [-12.16, 5.41, 16.62], [-11.41, 0.38, 16.68], [-11.35, 3.74, 16.72], [-12.88, 3.0, 17.39], [-9.93, 6.51, 17.52], [-12.28, 0.78, 18.25], [-10.08, 4.16, 17.96], [-6.16, 3.35, 6.91], [-7.49, 6.74, 6.92], [-6.77, 1.64, 6.78], [-6.88, 5.02, 6.78], [-8.37, 4.32, 7.56], [-5.27, 0.94, 7.56], [-7.59, 2.0, 8.39], [-6.05, 5.39, 8.38], [-8.31, 6.37, 9.27], [-5.34, 2.99, 9.26], [-4.55, 4.68, 9.23], [-4.55, 1.3, 9.23], [-6.08, 0.6, 10.04], [-7.56, 3.98, 10.04], [-5.29, 5.05, 10.91], [-8.35, 1.67, 10.91], [-6.03, 2.66, 11.71], [-7.61, 6.04, 11.71], [-6.82, 0.97, 11.71], [-6.82, 4.35, 11.71], [-8.36, 3.65, 12.51], [-5.29, 0.27, 12.51], [-7.55, 1.33, 13.39], [-6.08, 4.7, 13.38], [-8.29, 5.71, 14.15], [-5.33, 2.3, 14.16], [-4.56, 4.0, 14.19], [-4.54, 0.62, 14.21], [-6.06, 6.67, 15.02], [-7.59, 3.31, 15.02], [-5.33, 4.38, 15.86], [-8.35, 0.91, 15.86], [-6.03, 1.95, 16.54], [-7.71, 5.31, 16.66], [-6.8, 0.23, 16.72], [-6.83, 3.64, 16.72], [-8.22, 2.74, 17.5], [-5.19, 6.51, 17.46], [-7.74, 0.38, 18.3], [-6.07, 4.32, 18.26], [-1.61, 3.35, 6.91], [-2.94, 6.74, 6.92], [-2.22, 1.64, 6.78], [-2.33, 5.02, 6.78], [-3.82, 4.32, 7.56], [-0.73, 0.94, 7.56], [-3.04, 2.0, 8.39], [-1.5, 5.39, 8.38], [-3.76, 6.37, 9.27], [-0.79, 2.99, 9.26], [-18.19, 4.68, 9.23], [-18.19, 1.3, 9.23], [-1.53, 0.6, 10.04], [-3.01, 3.98, 10.04], [-0.74, 5.05, 10.91], [-3.81, 1.67, 10.91], [-1.48, 2.66, 11.71], [-3.07, 6.04, 11.71], [-2.27, 0.97, 11.71], [-2.27, 4.35, 11.71], [-3.81, 3.65, 12.51], [-0.74, 0.27, 12.51], [-3.01, 1.3, 13.38], [-1.53, 4.69, 13.39], [-3.76, 5.69, 14.18], [-0.79, 2.31, 14.16], [-18.18, 3.99, 14.2], [-0.0, 0.62, 14.16], [-1.5, 6.66, 15.01], [-3.03, 3.27, 14.97], [-0.77, 4.24, 15.87], [-3.72, 0.96, 15.87], [-1.39, 1.89, 16.69], [-3.08, 5.29, 16.61], [-2.21, 0.19, 16.71], [-2.35, 3.54, 16.67], [-3.92, 2.95, 17.44], [-0.79, 6.07, 17.48], [-2.81, 0.63, 18.4], [-1.63, 3.78, 18.33], [-15.26, 3.35, 6.91], [-16.58, 6.74, 6.92], [-15.86, 1.64, 6.78], [-15.97, 5.02, 6.78], [-17.46, 4.32, 7.56], [-14.37, 0.94, 7.56], [-16.69, 2.0, 8.39], [-15.15, 5.39, 8.38], [-17.4, 6.37, 9.27], [-14.43, 2.99, 9.26], [-13.64, 4.68, 9.23], [-13.64, 1.3, 9.23], [-15.18, 0.6, 10.04], [-16.66, 3.98, 10.04], [-14.39, 5.05, 10.91], [-17.45, 1.67, 10.91], [-15.12, 2.66, 11.71], [-16.71, 6.04, 11.71], [-15.92, 0.97, 11.71], [-15.92, 4.35, 11.71], [-17.45, 3.65, 12.51], [-14.38, 0.27, 12.51], [-16.66, 1.34, 13.36], [-15.18, 4.72, 13.39], [-17.41, 5.69, 14.17], [-14.45, 2.34, 14.18], [-13.65, 4.02, 14.19], [-13.66, 0.64, 14.18], [-15.17, 6.72, 15.03], [-16.64, 3.36, 15.05], [-14.37, 4.38, 15.88], [-17.37, 1.07, 15.74], [-15.13, 2.01, 16.66], [-16.71, 5.41, 16.59], [-15.91, 0.32, 16.76], [-15.88, 3.73, 16.77], [-17.43, 3.2, 17.59], [-14.38, 6.33, 17.47], [-17.17, 0.81, 17.99], [-14.93, 3.94, 18.38], [-6.65, 3.73, 29.06], [-5.62, 5.41, 27.5], [-7.63, 5.42, 25.94], [-6.56, 3.71, 22.97], [-5.53, 5.36, 21.35], [-7.61, 5.34, 19.84], [-9.68, 5.42, 29.06], [-8.66, 0.34, 27.5], [-10.66, 0.35, 25.94], [-9.65, 5.45, 23.02], [-8.57, 0.36, 21.43], [-10.57, 0.27, 19.83], [-6.65, 0.35, 29.06], [-5.62, 2.03, 27.5], [-7.63, 2.04, 25.94], [-6.56, 0.3, 22.92], [-5.57, 2.02, 21.41], [-7.63, 2.14, 19.83], [-9.68, 2.04, 29.06], [-8.66, 3.72, 27.5], [-10.66, 3.73, 25.94], [-9.66, 2.0, 23.01], [-8.63, 3.71, 21.59], [-10.64, 3.7, 20.03], [-12.71, 3.73, 29.06], [-11.69, 5.41, 27.5], [-13.69, 5.42, 25.94], [-12.7, 3.71, 22.96], [-11.66, 5.43, 21.49], [-13.68, 5.52, 19.72], [-15.74, 5.42, 29.06], [-14.72, 0.34, 27.5], [-16.72, 0.35, 25.94], [-15.65, 5.42, 23.01], [-14.64, 0.37, 21.5], [-16.65, 0.34, 20.08], [-12.71, 0.35, 29.06], [-11.69, 2.03, 27.5], [-13.69, 2.04, 25.94], [-12.67, 0.35, 23.03], [-11.68, 2.0, 21.42], [-13.67, 2.1, 19.69], [-15.74, 2.04, 29.06], [-14.72, 3.72, 27.5], [-16.72, 3.73, 25.94], [-15.66, 2.09, 23.02], [-14.66, 3.75, 21.37], [-16.79, 3.73, 19.9], [-0.58, 3.73, 29.06], [-17.75, 5.41, 27.5], [-1.56, 5.42, 25.94], [-0.6, 3.74, 23.05], [-17.7, 5.43, 21.59], [-1.38, 5.54, 19.8], [-3.62, 5.42, 29.06], [-2.59, 0.34, 27.5], [-4.6, 0.35, 25.94], [-3.57, 5.42, 22.92], [-2.6, 0.35, 21.38], [-4.66, 0.32, 19.73], [-0.58, 0.35, 29.06], [-17.75, 2.03, 27.5], [-1.56, 2.04, 25.94], [-0.63, 0.36, 23.03], [-17.69, 2.05, 21.6], [-1.42, 2.03, 19.83], [-3.62, 2.04, 29.06], [-2.59, 3.72, 27.5], [-4.6, 3.73, 25.94], [-3.57, 2.06, 22.91], [-2.51, 3.76, 21.35], [-4.44, 3.62, 19.73]], "relaxed_positions_A": [[-10.71, 3.35, 6.91], [-12.04, 6.74, 6.92], [-11.32, 1.64, 6.78], [-11.42, 5.02, 6.78], [-12.92, 4.32, 7.56], [-9.82, 0.94, 7.56], [-12.14, 2.0, 8.39], [-10.6, 5.39, 8.38], [-12.86, 6.37, 9.27], [-9.88, 2.99, 9.26], [-9.1, 4.68, 9.23], [-9.1, 1.3, 9.23], [-10.63, 0.6, 10.04], [-12.11, 3.98, 10.04], [-9.84, 5.05, 10.91], [-12.9, 1.67, 10.91], [-10.58, 2.66, 11.71], [-12.16, 6.04, 11.71], [-11.37, 0.97, 11.71], [-11.37, 4.35, 11.71], [-12.9, 3.65, 12.51], [-9.84, 0.27, 12.51], [-12.12, 1.33, 13.38], [-10.61, 4.73, 13.35], [-12.86, 5.7, 14.16], [-9.87, 2.32, 14.15], [-9.08, 4.01, 14.16], [-9.1, 0.63, 14.19], [-10.66, -0.01, 15.0], [-12.1, 3.33, 14.98], [-9.92, 4.47, 15.71], [-12.94, 0.99, 15.86], [-10.56, 2.01, 16.58], [-12.17, 5.38, 16.61], [-11.42, 0.35, 16.71], [-11.38, 3.7, 16.7], [-12.88, 2.96, 17.4], [-9.94, 6.47, 17.53], [-12.28, 0.72, 18.29], [-10.12, 4.1, 17.94], [-6.16, 3.35, 6.91], [-7.49, 6.74, 6.92], [-6.77, 1.64, 6.78], [-6.88, 5.02, 6.78], [-8.37, 4.32, 7.56], [-5.27, 0.94, 7.56], [-7.59, 2.0, 8.39], [-6.05, 5.39, 8.38], [-8.31, 6.37, 9.27], [-5.34, 2.99, 9.26], [-4.55, 4.68, 9.23], [-4.55, 1.3, 9.23], [-6.08, 0.6, 10.04], [-7.56, 3.98, 10.04], [-5.29, 5.05, 10.91], [-8.35, 1.67, 10.91], [-6.03, 2.66, 11.71], [-7.61, 6.04, 11.71], [-6.82, 0.97, 11.71], [-6.82, 4.35, 11.71], [-8.36, 3.65, 12.51], [-5.29, 0.27, 12.51], [-7.56, 1.32, 13.39], [-6.08, 4.7, 13.38], [-8.3, 5.71, 14.15], [-5.33, 2.31, 14.18], [-4.56, 4.01, 14.2], [-4.54, 0.62, 14.22], [-6.08, 6.69, 15.02], [-7.58, 3.32, 15.04], [-5.35, 4.41, 15.85], [-8.36, 0.91, 15.87], [-6.03, 1.97, 16.54], [-7.73, 5.32, 16.66], [-6.79, 0.24, 16.73], [-6.83, 3.66, 16.75], [-8.2, 2.75, 17.54], [-5.17, 6.57, 17.46], [-7.73, 0.39, 18.3], [-6.06, 4.39, 18.26], [-1.61, 3.35, 6.91], [-2.94, 6.74, 6.92], [-2.22, 1.64, 6.78], [-2.33, 5.02, 6.78], [-3.82, 4.32, 7.56], [-0.73, 0.94, 7.56], [-3.04, 2.0, 8.39], [-1.5, 5.39, 8.38], [-3.76, 6.37, 9.27], [-0.79, 2.99, 9.26], [-18.19, 4.68, 9.23], [-18.19, 1.3, 9.23], [-1.53, 0.6, 10.04], [-3.01, 3.98, 10.04], [-0.74, 5.05, 10.91], [-3.81, 1.67, 10.91], [-1.48, 2.66, 11.71], [-3.07, 6.04, 11.71], [-2.27, 0.97, 11.71], [-2.27, 4.35, 11.71], [-3.81, 3.65, 12.51], [-0.74, 0.27, 12.51], [-3.01, 1.3, 13.39], [-1.53, 4.69, 13.39], [-3.76, 5.69, 14.18], [-0.79, 2.3, 14.15], [-18.18, 3.99, 14.2], [-0.0, 0.61, 14.16], [-1.5, 6.66, 15.01], [-3.01, 3.28, 14.96], [-0.76, 4.23, 15.88], [-3.71, 0.99, 15.87], [-1.38, 1.89, 16.69], [-3.08, 5.3, 16.59], [-2.21, 0.2, 16.72], [-2.36, 3.54, 16.67], [-3.94, 3.01, 17.44], [-0.8, 6.07, 17.49], [-2.83, 0.67, 18.39], [-1.62, 3.78, 18.31], [-15.26, 3.35, 6.91], [-16.58, 6.74, 6.92], [-15.86, 1.64, 6.78], [-15.97, 5.02, 6.78], [-17.46, 4.32, 7.56], [-14.37, 0.94, 7.56], [-16.69, 2.0, 8.39], [-15.15, 5.39, 8.38], [-17.4, 6.37, 9.27], [-14.43, 2.99, 9.26], [-13.64, 4.68, 9.23], [-13.64, 1.3, 9.23], [-15.18, 0.6, 10.04], [-16.66, 3.98, 10.04], [-14.39, 5.05, 10.91], [-17.45, 1.67, 10.91], [-15.12, 2.66, 11.71], [-16.71, 6.04, 11.71], [-15.92, 0.97, 11.71], [-15.92, 4.35, 11.71], [-17.45, 3.65, 12.51], [-14.38, 0.27, 12.51], [-16.66, 1.34, 13.36], [-15.18, 4.7, 13.39], [-17.41, 5.68, 14.18], [-14.44, 2.32, 14.18], [-13.65, 4.01, 14.19], [-13.65, 0.63, 14.18], [-15.17, 6.71, 15.0], [-16.63, 3.36, 15.04], [-14.37, 4.37, 15.88], [-17.36, 1.06, 15.73], [-15.13, 2.0, 16.64], [-16.7, 5.39, 16.6], [-15.88, 0.3, 16.73], [-15.88, 3.72, 16.78], [-17.41, 3.15, 17.59], [-14.39, 6.31, 17.49], [-17.12, 0.75, 17.97], [-14.94, 3.93, 18.4], [-6.66, 3.73, 29.17], [-5.64, 5.42, 27.61], [-7.64, 5.43, 26.05], [-6.55, 3.71, 23.0], [-5.52, 5.36, 21.38], [-7.61, 5.35, 19.88], [-9.7, 5.42, 29.17], [-8.67, 0.34, 27.61], [-10.68, 0.36, 26.05], [-9.65, 5.45, 23.05], [-8.54, 0.36, 21.46], [-10.55, 0.28, 19.86], [-6.66, 0.35, 29.17], [-5.64, 2.03, 27.61], [-7.64, 2.05, 26.05], [-6.56, 0.3, 22.97], [-5.55, 2.01, 21.46], [-7.61, 2.13, 19.88], [-9.7, 2.04, 29.17], [-8.67, 3.73, 27.61], [-10.68, 3.74, 26.05], [-9.67, 2.0, 23.04], [-8.62, 3.71, 21.62], [-10.61, 3.72, 20.05], [-12.73, 3.73, 29.17], [-11.7, 5.42, 27.61], [-13.71, 5.43, 26.05], [-12.7, 3.71, 22.98], [-11.66, 5.44, 21.51], [-13.69, 5.55, 19.75], [-15.76, 5.42, 29.17], [-14.74, 0.34, 27.61], [-16.74, 0.36, 26.05], [-15.66, 5.43, 23.04], [-14.69, 0.34, 21.52], [-16.67, 0.35, 20.08], [-12.73, 0.35, 29.17], [-11.7, 2.03, 27.61], [-13.71, 2.05, 26.05], [-12.68, 0.35, 23.02], [-11.7, 2.03, 21.44], [-13.66, 2.15, 19.69], [-15.76, 2.04, 29.17], [-14.74, 3.73, 27.61], [-16.74, 3.74, 26.05], [-15.66, 2.1, 23.04], [-14.69, 3.73, 21.39], [-16.8, 3.74, 19.91], [-0.6, 3.73, 29.17], [-17.77, 5.42, 27.61], [-1.58, 5.43, 26.05], [-0.6, 3.75, 23.07], [-17.72, 5.44, 21.61], [-1.4, 5.53, 19.83], [-3.63, 5.42, 29.17], [-2.61, 0.34, 27.61], [-4.61, 0.36, 26.05], [-3.57, 5.42, 22.96], [-2.6, 0.35, 21.4], [-4.65, 0.31, 19.75], [-0.6, 0.35, 29.17], [-17.77, 2.03, 27.61], [-1.58, 2.05, 26.05], [-0.63, 0.36, 23.06], [-17.7, 2.06, 21.61], [-1.44, 2.04, 19.87], [-3.63, 2.04, 29.17], [-2.61, 3.73, 27.61], [-4.61, 3.74, 26.05], [-3.57, 2.05, 22.96], [-2.53, 3.77, 21.39], [-4.47, 3.6, 19.76]], "largest_force_eV_per_A": 0.024}, "notes_on_the_results": {"warnings": ["TiSe₂ has few states at its Fermi level, which its faces, strain or doping can therefore move, and it's calculated without spin–orbit coupling."]}, "run_times": ["structure search with the learned potential PET-MAD and D3 (232 atoms): 472 s on 16 vCPUs (AMD EPYC).", "r²SCAN+rVV10 relaxation of a slab in our DFT code, 7 runs (72 to 232 atoms): 103 to 2,142 s each on 16 vCPUs (AMD EPYC, Intel Xeon).", "r²SCAN+rVV10 single point of a slab in our DFT code, 6 runs (160 to 232 atoms): 218 to 1,584 s each on 60 vCPUs (AMD EPYC, Intel Xeon).", "r²SCAN+rVV10 single point of a slab in our DFT code (72 atoms): 180 s on 16 vCPUs (AMD EPYC)."]}